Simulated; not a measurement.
{"formula": "CoSb3", "space_group": "Im-3", "property": "the electronic and static permittivities, Born charges and optical vibrations at Γ", "method": {"name": "the dielectric response, starting from the crystal as relaxed in PBE+D3", "program": "our DFT code", "as_run": ["Our DFT code calculated the response to a field and the vibrations at Γ by perturbation theory in PBE+D3, for the relaxed crystal. The k-mesh may be coarse for the vibrations. It wasn't refined further, since a small error in their forces would change the static permittivity by under 4%."], "in_general": "Perturbation theory gives the electronic permittivity and, except in most magnets, the Born charges. Where it can't take the ground state's functional, another stands in. Harmonic vibrations give the ions' part. Against measurements, r²SCAN's electronic permittivity was typically 5% off (HSE06's 2%), at worst 31% high or 66% low, and the top frequency 3%. Across 120 crystals, r²SCAN's static permittivity was typically 4% off below 20, and 21% above. Our DFT code gives the electrons' response and force constants. A repeat uses VASP. Our own scripts take slopes where runs give only forces or Berry phases, impose symmetry and sum rules, find the modes, and apply Gonze and Lee's formulas.", "caveats": ["In our tests r²SCAN's ε∞ was 7% above measurement in GaAs, but 29% in Cu₂O, whose band edge has d states."]}, "caution": "Some of these results are doubtful; see the notes after them.", "structure": {"cell": {"a": 9.002}, "sites": [["Co", "8c", 0.25, 0.25, 0.25], ["Sb", "24g", 0, 0.1591, 0.3336]], "relaxed_in": "PBE+D3", "starting_structure": "a measured one from the Crystallography Open Database"}, "values": {"electronic_permittivity": null, "static_permittivity": null, "refractive_index": null, "birefringence": null, "lowest_optical_vibration_at_Γ_in_cm⁻¹": null, "highest_vibration_at_Γ_without_the_longitudinal_shift_in_cm⁻¹": null, "highest_vibration_at_Γ_with_the_longitudinal_shift_in_cm⁻¹": null}, "notes_on_the_results": {"notes": ["Our DFT code calculated the response to a field and the vibrations at Γ by perturbation theory in PBE+D3, for the relaxed crystal. The k-mesh may be coarse for the vibrations. It wasn't refined further, since a small error in their forces would change the static permittivity by under 4%.", "This tool's values are printed only as calculated, and are too unsure to count as results. In PBE+D3 the least direct gap is only 0.26 eV, which is under the limit that we set for relying on the response to a field. The response to a field didn't converge with the k-points. Our DFT code puts the error of ε∞ at 13.", "Electronic permittivity ε∞, with the ions held: 32.01. Well below the gap and above the vibrations, the mean gives a refractive index of 5.658. In PBE+D3, whose gaps are usually too narrow, the least direct gap is only 0.26 eV, so the index and the figures that follow from it may be too large. In our tests r²SCAN's ε∞ was 7% above measurement in GaAs, but 29% in Cu₂O, whose band edge has d states.", "Born charges in e, as means over directions: Co −6.47 (principal values −7.01, −7.01 and −5.41), Sb +2.16 (principal values +1.76, +1.80 and +2.91).", "Static permittivity, with the ions free and the cell held: 41.1. Of the 9.09 that the ions add to the mean, 3.01 comes from the vibration at 249 cm⁻¹ (kinetic energy 86% Co and 14% Sb), 2.45 from that at 120 cm⁻¹ (89% Sb and 11% Co) and 1.69 from that at 277 cm⁻¹ (84% Co and 16% Sb). The lowest vibration that adds 0.1 or more is at 78 cm⁻¹ (98% Sb), and adds 0.15. The polar vibrations' mean frequency, weighted by what each adds and taken over inverse squares, is 173 cm⁻¹.", "Optical vibrations at Γ, without the longitudinal shift, run from 78 to 277 cm⁻¹, and number 45. The lowest one's kinetic energy is 98% Sb, and the highest one's 84% Co and 16% Sb. With the field that a long polar wave brings, the highest frequency in any direction is 291 cm⁻¹."], "on_the_method": {"caveats": ["This tool's values are printed only as calculated, and are too unsure to count as results.", "In PBE+D3, whose gaps are usually too narrow, the least direct gap is only 0.26 eV, so the index and the figures that follow from it may be too large."]}}, "run_times": {"this_calculation": ["Our DFT code, PBE+D3 DFPT Γ-point phonons, permittivity and Born charges with their ground state (16 atoms, 5×5×5 k-mesh, 10×10×10 k-mesh for the field's response in a reduced basis): 7.2 min on 16 vCPUs (AMD EPYC).", "Our DFT code, PBE+D3 DFPT permittivity and Born charges with their ground state (16 atoms, 8×8×8 k-mesh, 12×12×12 k-mesh for the field's response in a reduced basis): 3.8 min on 32 vCPUs (Intel Xeon).", "Together these used 4.0 vCPU-hours."]}}